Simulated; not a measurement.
{"material": "amorphous Hf₆₀Y₃₄Si₆ oxide", "nominal_atomic_percent": {"Hf": 21.2, "O": 64.66, "Si": 2.12, "Y": 12.01}, "how_its_cells_were_made": "The learned potential PET-MAD-S 1.6 cooled 6 melts of about 99 atoms (starting temperature 4200 to 4500 K) at 92 to 99 K/ps, with its pressure corrected to DFT's, to 45% of their starting temperature, and then to 300 K in a few ps. VASP, in r²SCAN+rVV10 without spin, then relaxed each glass's atoms and volume at 0 K. Springs kept the hot anions from pairing. So fast a quench leaves more disorder than a real glass has, and the composition may really crystallise or unmix.", "cell": "Number 5 of 6. One cell's values scatter about the glass's.", "atoms_in_the_cell": {"Hf": 21, "O": 64, "Si": 2, "Y": 12}, "structure": {"method": "A learned potential's quench, last relaxed in r²SCAN+rVV10 by our DFT code.", "cubic_cell_side_angstrom": 10.825, "positions_angstrom": {"Hf": [[6.95, 3.69, 10.08], [7.5, 7.23, 0.91], [8.4, 2.89, 2.42], [2.25, 6.79, 0.74], [5.77, 0.97, 9.73], [10.27, 6.23, 2.14], [5.26, 5.27, 2.36], [7.69, 5.2, 4.41], [9.99, 8.85, 4.09], [2.26, 8.15, 8.56], [0.14, 1.33, 3.95], [4.87, 6.36, 9.63], [3.75, 1.96, 1.25], [1.01, 10.35, 6.66], [3.01, 3.98, 8.89], [9.52, 1.18, 9.17], [0.92, 9.89, 1.0], [0.74, 2.82, 1.04], [7.83, 5.89, 7.36], [5.35, 3.0, 7.0], [8.16, 0.09, 6.13]], "O": [[3.51, 6.74, 7.98], [10.08, 1.81, 2.09], [10.54, 6.81, 4.35], [0.13, 10.24, 2.94], [1.53, 6.46, 2.74], [7.78, 6.88, 5.48], [1.01, 6.86, 9.57], [6.73, 3.72, 3.4], [3.22, 5.35, 10.39], [4.26, 0.58, 2.64], [7.17, 6.25, 2.7], [6.13, 6.85, 7.89], [7.28, 1.23, 2.48], [0.66, 4.89, 0.91], [6.03, 7.8, 10.39], [2.49, 2.82, 10.61], [3.62, 4.18, 6.8], [1.2, 4.21, 8.39], [4.1, 6.69, 1.67], [9.31, 4.68, 3.17], [6.46, 10.34, 10.81], [8.22, 9.78, 4.3], [8.27, 3.73, 0.73], [6.55, 2.36, 8.44], [6.78, 9.49, 6.4], [6.56, 8.79, 2.07], [8.99, 4.45, 6.01], [6.36, 4.58, 6.17], [0.41, 7.91, 0.95], [10.19, 10.57, 5.46], [8.71, 10.36, 8.09], [3.48, 7.92, 10.24], [8.3, 4.6, 8.85], [4.18, 2.05, 5.48], [4.56, 9.2, 4.78], [5.29, 6.1, 4.19], [10.1, 10.64, 10.69], [5.21, 4.48, 8.81], [1.48, 8.46, 4.67], [9.2, 6.21, 0.43], [5.4, 10.32, 8.45], [1.54, 9.6, 9.91], [1.45, 2.68, 3.1], [4.2, 3.48, 2.64], [2.64, 9.04, 1.73], [9.06, 2.11, 4.6], [7.87, 1.53, 10.24], [9.12, 1.98, 7.18], [0.37, 2.8, 5.61], [5.39, 2.59, 0.24], [0.55, 0.75, 8.1], [10.52, 2.68, 10.17], [1.76, 0.94, 1.08], [2.31, 5.82, 5.14], [1.81, 0.54, 4.96], [2.85, 9.97, 7.49], [4.03, 0.38, 10.73], [8.85, 7.27, 8.25], [0.55, 8.62, 7.49], [6.52, 1.32, 5.88], [9.14, 8.0, 2.5], [6.18, 5.41, 0.35], [3.9, 2.04, 8.37], [8.38, 8.68, 10.64]], "Si": [[9.59, 2.94, 5.96], [1.37, 6.85, 4.33]], "Y": [[2.89, 9.94, 3.68], [2.35, 0.78, 9.37], [4.5, 6.06, 6.2], [2.43, 3.42, 5.03], [10.42, 4.96, 9.65], [4.75, 9.22, 0.82], [8.15, 10.45, 1.23], [4.79, 10.61, 6.47], [5.65, 1.85, 3.8], [6.52, 8.3, 4.22], [7.06, 8.88, 8.68], [10.2, 8.46, 9.52]]}}, "density": {"method": "The volume that VASP's r²SCAN+rVV10 gave after the learned potential's quench.", "known_error": "It was 4% from the measured density (root mean square) in 45 oxide glasses and dense films.", "g_per_cm3": 7.72}, "thermal_conductivity": {"method": "Calculated by the harmonic theory of Allen and Feldman, in r²SCAN+rVV10 without spin, by our plane-wave PAW DFT code. That relaxed the cell's atoms again at its volume, to 0.003 eV/Å, and found its force constants by perturbation theory, at 500 eV and Γ. They were interpolated to 4×4×4 wavevectors, with the long-ranged forces of the Born charges. A mode's diffusivity sums its couplings to the others by the heat flux, and we gave that sum's delta function a Gaussian's standard deviation of 1.1 meV, which is four spacings of the lower half of the modes. The modes have Bose–Einstein statistics, and the structure is frozen at every temperature. Anharmonicity, the long free paths of sound waves, any electrons' heat and a film's interfaces are left out.", "known_error": "It usually reads low, and it failed its check on films. For about 55 bulk oxide glasses at room temperature, it gave a median 0.8 of the measured value, and 0.65 to 1.1 for eight in ten. About a quarter of those were measured as diffusivities, which we multiplied by our own heat capacities. For 19 oxide and nitride films the median was 0.8 too, but that range was 0.5 to 1.6, and it predicted the changes between one laboratory's films no better than assuming none. In–Zn and In–Ga–Zn oxides read 0.45 to 0.75, and no oxide of Hf or Zr could be checked. Other temperatures are nearly unchecked, and the cold values can be much lower still, as Si₃N₄'s was at 100 K.", "at_300_k_w_per_m_k": 0.816, "along_x_y_and_z_at_300_k_w_per_m_k": [0.817, 0.811, 0.82], "by_temperature_w_per_m_k": {"100 K": 0.411, "150 K": 0.565, "200 K": 0.679, "250 K": 0.759, "300 K": 0.816, "400 K": 0.886, "500 K": 0.925, "600 K": 0.947}}, "dielectric_response": {"method": "Perturbation theory in r²SCAN+rVV10 by our DFT code, on a shifted 2×2×2 mesh, with the ions' part from the harmonic modes at Γ. One soft mode can dominate that part in a cell.", "known_error": "These weren't themselves checked against measurements. In 356 oxide cells both constants were a median 2% above those of a method in VASP, whose static constant erred by about 25% against measured oxides. That one was 1.6 to 1.8 times too high for five of nine films with much La or Zr, and only 0.4 to 0.6 of the four highest measured constants, those of Nb₂O₅, SrTa₂O₆, LaLuO₃ and a bismuth borate.", "electronic_dielectric_constant": 4.12, "static_dielectric_constant": 21.5, "mean_born_charges_e": {"Hf": 4.84, "O": -2.42, "Si": 3.41, "Y": 3.87}}, "run_times": ["r²SCAN+rVV10 relaxation, perturbation theory with a field and Allen–Feldman sums in our DFT code (99 atoms): 907 s on 16 vCPUs (AMD EPYC)."]}